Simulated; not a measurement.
{"formula": "Sr4As2O", "space_group": "I4/mmm", "property": "self-trapping of a carrier as a small polaron", "of": {"carrier": "hole"}, "method": {"name": "r²SCAN+rVV10 supercell at one k-point, searched from several distortions in PBEsol, with the carrier's self-interaction avoided by taking its energy from an orbital of the distorted, neutral cell and its forces from a run with a twentieth of it", "program": "VASP 6.6.1, with our DFT code for the permittivities", "known_error": "In 34 cases in oxides and halides, of which only three were free holes, it agreed with measurement on whether a carrier traps itself."}, "notes": ["A starting distortion around a single atom was calculated for As and O, and for no other element.", "The remaining notes are on the crystal's structure and ground state.", "The gap in r²SCAN+rVV10 is typically 20 to 30% too narrow, by our tests."], "structure": {"cell": {"a": 4.827, "c": 16.284}, "sites": [["Sr", "4c", 0, 0.5, 0], ["Sr", "4e", 0, 0, 0.1731], ["As", "4e", 0, 0, 0.364], ["O", "2a", 0, 0, 0]], "relaxed_in": "r²SCAN+rVV10", "starting_structure": "a calculated one from the Materials Project"}, "values": {"trapping_energy_eV": 0.0}, "ground_state": {"method": "r²SCAN+rVV10", "program": "our DFT code", "energy_above_hull_meV_per_atom": 0, "magnetic_order": "none"}, "notes_on_the_results": {"notes": ["The supercell has 56 atoms, and its images lie 9.7 Å apart. In that cell, at one mean-value k-point, away from Γ, VASP relaxed two starting distortions with PBEsol, in which none bound the hole, and then the likeliest of them with r²SCAN+rVV10. In r²SCAN+rVV10, at that k-point, the undistorted cell's highest filled orbital is 80% on As, 14% on Sr and 6% on O, counting only what lies within spheres about the atoms.", "No self-trapped hole was found. From the likeliest starting structure it spread too far to count as localised in both functionals, even when the forces that it exerts on the atoms were artificially increased. So the trapping energy is given as 0. A large polaron, wider than the cell, isn't ruled out."]}, "run_times": {"this_property": ["Our DFT code, r²SCAN single point, 2 runs (7 atoms): 6 s (75 k-points) and 7 s (243 k-points) on 4 vCPUs (AMD EPYC).", "Our DFT code, r²SCAN single point with band energies, 2 runs (7 atoms, 75 k-points): 6 s (bands at 6 k-points) and 13 s (bands at 39 k-points) on 4 vCPUs (AMD EPYC).", "Our DFT code, r²SCAN DFPT Γ-point phonons, permittivity and Born charges with their ground state (7 atoms, 72 k-points, further k-points of its own for the field's response): 18 s on 16 vCPUs (AMD EPYC).", "Our DFT code, r²SCAN DFPT Γ-point phonons with their ground state (7 atoms, 392 k-points): 32 s on 16 vCPUs (AMD EPYC).", "pydefect, finite-size charge corrections, 2 runs: 2 to 3 s each on 4 vCPUs (AMD EPYC)."]}}